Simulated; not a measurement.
{"formula": "Y8PtTe4Se3", "space_group": "R-3m", "property": "Bader charges", "method": {"name": "r²SCAN+rVV10, with Bader's analysis of the density", "program": "our DFT code", "known_error": "In our tests on over 100 crystals, our DFT code's and VASP's mean charges of an element differed by 0.01 e in the median, and by about 0.3 e at most, in perchlorates, where our DFT code's match a calculation with all the electrons."}, "notes": ["Sites are numbered by element in the order of the structure's list, and are given only where an element's atoms differ by 0.05 e or more.", "A Bader charge is not an oxidation state: in a salt it's usually smaller, and in an alloy it also counts how the atoms share the space.", "Our own script averages the atoms' charges, and gives any maximum of the density on a bond between two like atoms of a non-metal or metalloid to those atoms.", "Electrons between the atoms, as in an electride, count as an atom's unless the density has a maximum there.", "The values leave out spin–orbit coupling."], "structure": {"cell": {"a": 8.406, "c": 20.978}, "sites": [["Y", "6c", 0, 0, 0.2579], ["Y", "18h", 0.158, 0.842, 0.0728], ["Pt", "3a", 0, 0, 0], ["Te", "3b", 0, 0, 0.5], ["Te", "9d", 0.5, 0, 0.5], ["Se", "9e", 0.5, 0, 0]], "relaxed_in": "r²SCAN+rVV10", "starting_structure": "a calculated one from the Alexandria database"}, "values": {"mean_charges_e": {"Y": 1.71, "Pt": -2.87, "Te": -1.47, "Se": -1.63}, "charges_of_unlike_sites_e": {"Te1": -1.4, "Te2": -1.49}, "mean_basin_volumes_Å3": {"Y": 16.5, "Pt": 37.4, "Te": 40.2, "Se": 32.8}}, "ground_state": {"method": "r²SCAN+rVV10", "program": "our DFT code", "energy_above_hull_meV_per_atom": 18, "magnetic_order": "none"}, "notes_on_the_results": {"notes": ["The remaining notes are on the crystal's structure and ground state.", "Spin–orbit coupling takes the ground state's density of states at the Fermi level from 0.37 to 0.28 per eV per atom."]}, "run_times": {"this_property": ["Our DFT code, r²SCAN+rVV10 single point with Bader charges (16 atoms, 8×8×8 k-mesh): 33 s on 16 vCPUs (AMD EPYC)."]}}